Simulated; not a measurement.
{"formula": "VFe6Rh", "space_group": "P4/mmm", "property": "magnetic ground state among collinear orders", "method": {"name": "r²SCAN", "program": "dft", "known_error": "On metals of V to Ni other than oxides and halides in our tests, it told rightly whether a magnet has a net moment or is an antiferromagnet in 82 of 96, made strong magnets' net moments 14% too large on average, and gave moments to 13 of 22 that have no magnetic order. Its competing phases and elements may have used any of our builds. Put on one zero, their energies agreed within 0.13 meV per atom in nine of ten, but about one magnetic run in fifty ended in another state."}, "notes": ["The moments are spins alone, and a site's is that within a sphere whose radius is about 0.4 of its atom's shortest bond.", "A label such as Fe1 counts that element's sites, in the structure's order.", "Moments that are too large can reverse the polarisation's sign, as they do in iron.", "r²SCAN puts the magnetic metals Cr, Fe and Co too low in energy beside many of their compounds, so one that has been made can seem unstable, most of all where that element is among its competing phases.", "In our tests r²SCAN made most magnetic metals' net moments too large, a few by over half. A weak moment can be several times too large, and even a large one may not be real."], "caution": "Some of these results are doubtful; see the notes after them.", "structure": {"cell": {"a": 4.102, "c": 5.877}, "sites": [["V", "1a", 0, 0, 0], ["Fe", "1b", 0, 0, 0.5], ["Fe", "1c", 0.5, 0.5, 0], ["Fe", "4i", 0, 0.5, 0.2473], ["Rh", "1d", 0.5, 0.5, 0.5]], "relaxed_in": "r²SCAN", "starting_structure": "a calculated one from the Open Quantum Materials Database"}, "values": {"magnetic_order": "ferrimagnetic", "kind_of_order_is_decided_in_this_method": true, "net_moment_μB_per_formula_unit": 14.89, "magnetisation_T": 1.75, "site_moments_μB": {"V": -1.8, "Fe1": 2.85, "Fe2": 2.6, "Fe3": 2.86, "Rh": 0.97}, "spin_polarisation_at_fermi_level_percent": -2, "list_of_orders": [{"order": "the ground state's order (spins opposed in all of the Fe3–V pairs at 2.51 Å, none of the Fe2–Fe3 pairs at 2.51 Å and none of the Fe1–Fe3 pairs at 2.53 Å)", "energy_meV_per_magnetic_atom": 0}, {"order": "spins opposed in half of the Fe3–V pairs at 2.51 Å, half of the Fe2–Fe3 pairs at 2.51 Å and none of the Fe1–Fe3 pairs at 2.53 Å (0.8 μB on V)", "energy_meV_per_magnetic_atom": 153}, {"order": "spins opposed in 3/4 of the Fe3–V pairs at 2.51 Å, 1/4 of the Fe2–Fe3 pairs at 2.51 Å and 1/4 of the Fe1–Fe3 pairs at 2.53 Å (1.3 μB on V)", "energy_meV_per_magnetic_atom": 199}]}, "ground_state": {"method": "r²SCAN", "program": "dft", "energy_above_hull_meV_per_atom": 23}, "notes_on_the_results": {"notes": ["By their coarse meshes of k-points, the list's energies can be several meV off.", "The polarisation is averaged over about 0.1 eV, and is negative since it favours the minority spin.", "Spins are opposed in all of the Fe3–V pairs at 2.51 Å and in none of the Fe1–Fe3 pairs at 2.53 Å.", "This is the lowest state found from 36 collinear starts. The list's distances and energies, per V or Fe atom, are from rougher runs with fewer k-points, on the structure relaxed from parallel spins. Some spins of a parallel start turned over by themselves, so there is no relaxed parallel state to compare with. The list leaves out further states, from +199 up.", "The ground state leaves out spin–orbit coupling, which is strong on Rh, and can change or remove the moments, and with them the order and any gap."]}}